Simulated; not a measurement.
{"formula": "KBaOF", "space_group": "R3m", "property": "relaxed structure and formation energy", "method": {"name": "r²SCAN", "program": "dft", "known_error": "On oxides and halides in our tests, it missed measured formation enthalpies by 0.07 eV per atom and volumes by 1% on average. Its competing phases and elements may have used any of our builds. Put on one zero, their energies agreed within 0.13 meV per atom in nine of ten, but about one magnetic run in fifty ended in another state."}, "notes": ["A learned potential took the relaxation's first steps, and DFT finished it. No distortion of lower symmetry was looked for, except any that an order of spins or orbitals brings, so the crystal may be unstable against one.", "The hull is built from a list of measured and predicted phases of these elements, in the same method. Most of those were relaxed by a learned potential and then loosely by DFT, which in a few left the potential's cell as it was.", "The formation energy is relative to bcc K, bcc Ba, O₂ molecules and F₂ molecules.", "Our list of phases has no other structure of this formula, so none was compared.", "The gap in r²SCAN is typically 20 to 30% too narrow, by our tests."], "values": {"formation_energy_eV_per_atom": -2.786, "energy_above_hull_meV_per_atom": 58, "cohesive_energy_eV_per_atom": 4.44, "band_gap_eV": 3.77, "gap_is_direct": false, "least_direct_gap_eV": 4.24, "density_g_per_cm3": 4.2, "volume_Å3_per_atom": 20.9, "magnetic_order": "none", "dimensions_of_bonding": 3, "is_polar": true, "nearest_neighbours_Å": {"Ba–O": 2.55, "K–F": 2.77}, "neighbours": {"K": "3 F at 2.77 Å and 3 O at 2.87 Å [KF₃O₃ octahedron]", "Ba": "3 O at 2.55 Å and 3 F at 2.85 Å [BaO₃F₃ octahedron, angles 86 to 100°]", "O": "3 Ba at 2.55 Å and 3 K at 2.87 Å", "F": "3 K at 2.77 Å and 3 Ba at 2.85 Å"}, "shortest_distances_of_other_pairs_Å": {"K–Ba": 3.71, "K–K": 3.92, "Ba–Ba": 3.92}, "lowest_mixture_of_other_formulas": [{"formula": "BaO", "space_group": "Fm-3m", "share_of_atoms": 0.5, "formation_energy_eV_per_atom": -2.759, "structure_is_from": "the Materials Project"}, {"formula": "KF", "space_group": "Fm-3m", "share_of_atoms": 0.5, "formation_energy_eV_per_atom": -2.929, "structure_is_from": "the Materials Project"}], "energy_above_that_mixture_meV_per_atom": 58}, "structure": {"cell": {"a": 3.92, "c": 18.848}, "sites": [["K", "3a", 0, 0, 0], ["Ba", "3a", 0, 0, 0.4895], ["O", "3a", 0, 0, 0.7605], ["F", "3a", 0, 0, 0.2484]], "relaxed_in": "r²SCAN", "before_relaxation": {"source": "a calculated one from the Alexandria database", "space_group": "R3m", "cell": {"a": 3.972, "c": 19.28}, "sites": [["K", "3a", 0, 0, 0], ["Ba", "3a", 0, 0, 0.4884], ["O", "3a", 0, 0, 0.7603], ["F", "3a", 0, 0, 0.2476]]}}, "notes_on_the_results": {"notes": ["Through its 3 O and 3 F, Ba shares edges with 6 Ba. That count leaves out K.", "No moments survive from a start with parallel spins.", "The band gap is indirect, from the zone-boundary point k = (0, 0.5, 1) to Γ. The least direct gap lies at the zone-boundary point k = (0, 0.5, 1). Here k is in the reciprocal axes of the conventional cell."]}, "run_times": {"relaxation_and_ground_state": ["The learned potential PET-MAD, first guess at the structure, which DFT may not use (4 atoms): 15 s on 4 vCPUs (AMD EPYC).", "r²SCAN single point, 2 runs (4 atoms): 6 s (108 k-points, spin-polarised) and 11 s (500 k-points) on 4 vCPUs (Intel Xeon).", "r²SCAN relaxation (4 atoms, 108 k-points, 6 steps): 7 s on 4 vCPUs (Intel Xeon).", "r²SCAN single point with band energies, 2 runs (4 atoms, 108 k-points): 4 s (bands at 8 k-points) and 6 s (bands at 88 k-points) on 4 vCPUs (Intel Xeon).", "Together these used 3.3 vCPU-minutes."]}}